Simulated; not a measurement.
{"material": "amorphous Zn₅₃Ga₄₇ oxide", "family": "amorphous oxide semiconductors", "design": {"base": "Zn", "second": "Ga", "second_percent": 47, "third": null, "third_percent": 0, "fourth": null, "fourth_percent": 0}, "nominal_atomic_percent": {"Ga": 21.03, "O": 55.26, "Zn": 23.71}, "method": "One cell of this glass, which learned potentials quenched from the melt and DFT then relaxed. One cell's values scatter about the glass's. Springs kept the hot anions from pairing. So fast a quench leaves more disorder than a real glass has, and the composition may really crystallise or unmix. VASP then calculated the cells in r²SCAN+rVV10 at one k-point, without spin. A cell counts as relaxed if no force is over 0.15 eV/Å. A learned potential proposes how the ions follow a strain or a field, and directions in which it slides are pinned. That can leave one cell's modulus a fifth too high. The moduli are Voigt's averages, an upper bound. Neighbours are counted within 1.32 times the cation's usual distance to its three nearest anions, and their means are over the cations. The mean bond length averages each kind of bond's median. The formation energy is from the elements' crystals and molecules, whose runs had their own cutoff and k-meshes, with no correction. The electrons' responses are plain r²SCAN's. ε∞ is from our DFT code, by perturbation theory on a 3×3×3 mesh, with the cells as VASP had relaxed them. The ions' part of κ is VASP's, with Born charges from a finite field at one k-point. The spectrum is VASP's, of independent electrons on a 3×3×3 mesh, with the empty bands raised by HSE06's shift. Tauc's line is fitted where α is 30,000 to 200,000 per cm, and no gap is given where it ends well below the cells' lowest transitions. The index is at 633 nm, from our DFT code's ε∞, with that spectrum's dispersion.", "check_against_measurements": {"summary": "Against measurements on dense films and bulk glasses of oxides and oxynitrides, this method's mean error, and its root-mean-square error in a change, were: density 1% low and 5% (45 cases); Young's modulus 18% low and 21% (29 cases); index 1% high and 3% (34 cases); dielectric constant κ 3% low and 37% (76 cases); Tauc gap 13% low and 23% (31 cases, and 1 with no value). Over amorphous materials of all sorts, they were 1% high and 2% for 50 bond lengths, and 1% high and 13% for 53 coordination numbers. No formation energy or thermal conductivity was compared. Those cases had ε∞ from VASP's finite field at one k-point, so the index and κ with our DFT code's ε∞ haven't been compared with measurements.", "properties": {"density": {"bar": "met", "least_change_taken_as_resolved": "12%"}, "Young's modulus": {"bar": "missed, with an error in a change of 21% (23% among films), against a bar of 11% and 64% for predicting no change", "least_change_taken_as_resolved": "26%"}, "refractive index": {"bar": "missed, with an error in a change of 4.1% among films, against a bar of 3.5% and 19% for predicting no change", "least_change_taken_as_resolved": "7%"}, "dielectric constant κ": {"bar": "missed, with an error in a change of 37% (45% among films), against a bar of 15% and 90% for predicting no change", "least_change_taken_as_resolved": "57%"}, "mean bond length": {"bar": "missed, with an error in a change of 2.7% among films, against a bar of 2% and 22% for predicting no change", "least_change_taken_as_resolved": "4%"}, "mean coordination number": {"bar": "missed, with an error in a change of 13% (15% among films), against a bar of 10% and 69% for predicting no change", "least_change_taken_as_resolved": "17%"}}}, "atoms_in_the_cell": {"Ga": 20, "O": 53, "Zn": 23}, "density_g_per_cm3": 5.331, "mean_coordination": 4.302, "mean_bond_length_angstrom": 1.934, "formation_energy_ev_per_atom": -1.769, "static_dielectric_constant": 13.237, "refractive_index": 2.007, "electronic_dielectric_constant": 3.852, "hse06_gap_between_levels_at_gamma_ev": 2.793, "failures": ["It gave no elastic constants. They came out unstable, which this method's noise can cause."], "structure_from_the_learned_potential": {"cubic_cell_side_angstrom": 10.636, "positions_angstrom": {"Ga": [[4.351, 2.835, 0.975], [1.004, 5.34, 10.548], [8.72, 4.811, 9.813], [6.387, 7.24, 9.296], [0.868, 8.437, 7.287], [7.571, 1.737, 0.339], [3.511, 6.102, 7.676], [1.67, 6.246, 3.026], [7.77, 2.074, 8.094], [8.685, 8.165, 6.791], [8.206, 10.007, 8.814], [4.976, 1.4, 8.773], [7.084, 4.509, 4.194], [5.568, 2.342, 5.891], [5.44, 7.722, 6.303], [2.347, 3.013, 8.887], [1.818, 8.13, 0.715], [7.06, 9.29, 1.116], [3.789, 9.108, 8.501], [10.253, 2.243, 9.633]], "O": [[8.131, 5.32, 5.487], [0.296, 7.274, 3.772], [0.302, 3.067, 2.854], [4.452, 9.202, 6.796], [7.252, 5.556, 8.962], [3.128, 9.783, 4.0], [8.605, 5.536, 1.0], [0.545, 5.621, 1.678], [5.729, 6.941, 0.386], [0.389, 0.015, 3.095], [2.025, 6.961, 7.078], [7.264, 8.866, 9.93], [2.296, 6.626, 10.305], [3.188, 1.625, 1.83], [0.364, 1.054, 0.292], [3.807, 2.447, 9.844], [10.148, 7.098, 6.708], [8.777, 0.979, 9.49], [7.938, 8.004, 2.161], [7.029, 3.167, 6.719], [2.521, 4.578, 8.027], [9.206, 3.304, 8.316], [8.107, 0.212, 1.35], [2.906, 7.357, 2.155], [7.277, 0.344, 7.483], [0.84, 9.737, 6.02], [8.053, 3.213, 3.327], [0.178, 4.502, 5.821], [1.951, 9.26, 8.59], [8.913, 3.113, 0.25], [5.012, 5.914, 6.551], [5.997, 2.065, 1.394], [4.367, 1.786, 7.105], [5.522, 8.305, 4.55], [0.033, 8.513, 0.868], [1.699, 1.825, 4.968], [9.469, 1.559, 5.723], [1.203, 3.492, 10.361], [4.632, 10.407, 9.518], [6.498, 2.208, 9.447], [4.505, 7.366, 8.746], [6.132, 5.781, 3.292], [5.465, 3.447, 4.41], [5.445, 9.614, 1.89], [10.342, 5.586, 9.284], [8.401, 9.054, 5.207], [1.112, 1.7, 8.351], [4.032, 4.524, 1.481], [9.604, 9.167, 8.055], [2.609, 5.111, 4.067], [6.159, 0.84, 4.831], [2.52, 9.757, 0.564], [6.987, 7.694, 7.391]], "Zn": [[7.985, 0.261, 5.641], [1.489, 3.67, 4.622], [9.698, 7.097, 1.681], [10.08, 10.321, 1.424], [4.384, 4.845, 3.42], [0.831, 0.959, 6.499], [4.163, 10.597, 0.88], [0.854, 9.134, 4.232], [10.001, 6.118, 5.044], [9.226, 3.469, 6.201], [6.92, 6.198, 1.623], [6.538, 1.898, 3.215], [10.341, 1.602, 4.001], [4.235, 8.536, 2.998], [9.403, 3.95, 2.038], [2.354, 0.779, 3.456], [4.609, 10.212, 5.164], [1.454, 10.62, 9.794], [7.288, 8.255, 3.902], [1.364, 2.328, 1.424], [3.994, 6.237, 0.573], [6.851, 5.186, 7.088], [0.662, 5.496, 7.494]]}}, "structure_relaxed_by_dft": {"cubic_cell_side_angstrom": 10.528, "positions_angstrom": {"Ga": [[4.325, 2.879, 1.035], [1.061, 5.242, 10.331], [8.642, 4.788, 9.715], [6.35, 7.194, 9.225], [0.844, 8.347, 7.221], [7.557, 1.772, 0.377], [3.484, 6.023, 7.566], [1.67, 6.154, 2.931], [7.697, 2.084, 7.987], [8.59, 8.084, 6.683], [8.159, 9.92, 8.748], [5.019, 1.359, 8.786], [7.096, 4.255, 4.187], [5.268, 2.337, 5.876], [5.345, 7.654, 6.242], [2.528, 2.833, 8.565], [1.796, 8.089, 0.562], [6.978, 9.209, 1.142], [3.753, 9.001, 8.474], [10.235, 2.263, 9.497]], "O": [[8.147, 5.088, 5.471], [0.232, 7.176, 3.618], [0.36, 3.043, 2.905], [4.371, 9.151, 6.756], [7.12, 5.478, 8.922], [2.894, 9.614, 3.861], [8.522, 5.492, 1.023], [0.577, 5.478, 1.583], [5.673, 7.035, 0.457], [0.226, 0.118, 3.15], [2.034, 6.911, 6.928], [7.262, 8.771, 9.861], [2.307, 6.569, 10.08], [3.166, 1.689, 1.926], [0.37, 1.064, 0.315], [3.778, 2.341, 9.853], [10.034, 6.997, 6.587], [8.743, 1.012, 9.355], [7.875, 7.937, 2.163], [6.783, 3.103, 6.672], [2.506, 4.525, 7.956], [9.126, 3.325, 8.193], [8.044, 0.24, 1.366], [2.855, 7.285, 2.03], [7.095, 0.338, 7.478], [0.826, 9.621, 5.935], [8.054, 2.916, 3.298], [0.295, 4.438, 5.72], [1.91, 9.084, 8.599], [8.904, 3.121, 0.251], [4.963, 5.815, 6.419], [5.953, 2.055, 1.405], [4.127, 1.958, 7.271], [5.321, 8.175, 4.471], [0.017, 8.441, 0.785], [2.062, 1.821, 5.091], [9.315, 1.525, 5.701], [1.262, 3.41, 10.149], [4.685, 10.242, 9.493], [6.486, 2.285, 9.398], [4.492, 7.261, 8.65], [6.288, 5.718, 3.39], [5.38, 3.367, 4.325], [5.415, 9.652, 1.988], [10.234, 5.586, 9.149], [8.2, 8.955, 5.117], [1.135, 1.611, 8.206], [4.177, 4.596, 1.509], [9.533, 9.068, 7.951], [2.64, 5.105, 4.03], [5.874, 0.794, 4.886], [2.506, 9.732, 0.583], [6.908, 7.593, 7.307]], "Zn": [[7.761, 0.239, 5.623], [1.601, 3.566, 4.561], [9.616, 7.051, 1.694], [9.995, 10.22, 1.407], [4.446, 4.943, 3.48], [0.798, 0.96, 6.304], [4.122, 0.074, 0.938], [0.835, 9.031, 4.139], [9.931, 6.008, 4.936], [9.249, 3.441, 6.168], [6.832, 6.133, 1.616], [6.32, 1.675, 3.21], [9.75, 1.68, 3.784], [4.128, 8.471, 2.875], [9.445, 3.986, 1.992], [2.169, 0.824, 3.448], [4.326, 10.045, 5.066], [1.474, 0.062, 9.66], [7.105, 7.992, 3.874], [1.38, 2.365, 1.378], [3.963, 6.232, 0.527], [6.758, 5.093, 7.036], [0.679, 5.437, 7.385]]}}, "run_times": ["melt and quench on the learned potential PET-MAD-S 1.6, 2 runs (96 atoms): 5,870 to 8,050 s each on 4 vCPUs (AMD EPYC).", "r²SCAN response to a field in our DFT code, 4 runs (96 to 103 atoms): 24 to 27 s each on one H100."]}